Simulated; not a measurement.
{"formula": "Cs4AcO4", "space_group": "C2/m", "property": "refractive index and optical absorption", "method": {"name": "r²SCAN+rVV10 by independent particles, moved to HSE06's gap, without excitons, local fields, phonons or spin–orbit coupling", "program": "dft", "known_error": "We have no test on magnets, and in our tests on 54 other crystals with direct gaps over 1.2 eV, it missed the refractive index measured below the gap by 3% on average."}, "notes": ["Spin–orbit coupling, which is left out, may change the gap and this spectrum.", "The onsets share the error of HSE06's gap. We have no test on such magnets, and in our tests on 44 magnetic insulators of 3d metals HSE06 missed the measured gap by 0.7 eV on average.", "The remaining notes are on the crystal's structure and ground state.", "The ground state's two gaps alone don't show whether spin–orbit coupling has inverted the bands.", "Where the moments lie on non-metals, the gap in r²SCAN+rVV10 can be far narrower than a hybrid functional's.", "r²SCAN+rVV10 can choose the wrong magnetic order, or give one to a crystal that really has none."], "caution": "Some of these results are doubtful; see the notes after them.", "structure": {"cell": {"a": 13.896, "b": 3.989, "c": 10.046, "beta": 123.7}, "sites": [["Cs", "4i", 0.1988, 0, 0.8061], ["Cs", "4i", 0.3962, 0, 0.5996], ["Ac", "2a", 0, 0, 0], ["O", "4i", 0.1712, 0, 0.2657], ["O", "4i", 0.4229, 0, 0.0781]], "relaxed_in": "r²SCAN+rVV10", "starting_structure": "a calculated one from the Alexandria database"}, "values": {"refractive_index_at_long_wavelengths": 2.69, "electronic_permittivity": 8.32, "refractive_index_at_589_nm": 1.39, "refractive_index_at_589_nm_by_polarisation": {"at 51° from c": 0.52, "along b": 1.82, "at 18° from a": 1.83}, "birefringence_at_long_wavelengths": 2.213, "birefringence_at_589_nm": 1.304, "abbe_number": null, "onset_of_direct_absorption_at_1_per_μm_eV": 1.0, "onset_above_band_gap_eV": 0.03, "onset_of_direct_absorption_at_10_per_μm_eV": 1.27, "direct_absorption_at_589_nm_per_μm": 3.7, "efficiency_of_an_ideal_solar_cell_0.5_μm_thick_by_direct_absorption_percent": 28.4}, "ground_state": {"method": "r²SCAN+rVV10", "program": "dft", "energy_above_hull_meV_per_atom": 67, "magnetic_order": "antiferromagnetic"}, "notes_on_the_results": {"notes": ["Every transition is moved up by 0.79 eV, which makes the least direct gap 1.00 eV, as in HSE06. The band gap in HSE06 is 0.97 eV, and without phonons nothing is absorbed between the two.", "The transition across r²SCAN+rVV10's least direct gap is weak: its Kane energy 2|p|²/m is 0.03 eV, as a mean over polarisations. That is summed over the 2 transitions within about 0.03 eV of the lowest. No transition at that point up to 3.0 eV higher has a mean Kane energy of 1 eV.", "The polarisations' onsets lie close together: their spread, from where one reaches 1 per μm to where all do, is 0.02 eV.", "Up to 8 eV, the mean ε₂, smoothed by 0.1 eV, has peaks of 26 at 1.4 eV, 6.2 at 2.4 eV, 1.5 at 4.3 eV and 1.8 at 5.1 eV.", "Light of 589 nm lies above the direct gap, so the index there is the real part of a complex one, which we haven't tested and which can change fast with the wavelength. The mean index rises by 0.2119 from 656 to 486 nm, for an Abbe number of 2.0, which doesn't count, since the crystal absorbs at or near those wavelengths.", "The mean indices, the absorption, its onsets and the efficiency are from n and k averaged over the three principal polarisations, whose permittivities are the eigenvalues of the complex tensor. The electronic permittivity is the mean of those eigenvalues in the static limit, and so needn't be the mean index squared. At 589 nm the three polarisations have indices of 0.53, 1.82 and 1.83, and coefficients 4πk/λ of 9.6, 0.90 and 0.67 per μm. Where the polarisations differ much, a real film or powder can be far from their mean, depending on its grains' size and orientation. Strong transitions at lower photon energies push at least one polarisation's ε₁ near or below zero there. Local fields and those transitions' lifetimes would move and weaken that resonance, so the values at this wavelength are only rough.", "Sunlight (AM1.5G) offers 49.8 mA/cm² above the band gap of 0.97 eV, of which a film 500 nm thick on a mirror, with no reflection at its front, absorbs 45.2. With only the radiative loss of a perfect absorber with that gap, a film's efficiency would be 28.4%. That is as uncertain as the absorption near the edge.", "At photon energies where a polarisation has a negative ε₁ and an ε₂ under 0.05, it reflects light and hardly absorbs it, so its k counts as zero in the absorption, the onsets and the efficiency. Part of the solar current comes from photon energies at which a polarisation has a negative ε₁, and a flat face would reflect over 90% of its light. Leaving those k out would lower the efficiency from 28.4 to 22.3%.", "The shift exceeds the gap that it corrects, so the strength of the absorption near the edge is uncertain. Where that absorption is strong, the index is uncertain too, even at long wavelengths. In a magnet one shift for all transitions is crude, and those within an ion's own shell, which colour many such crystals, are missing."]}, "run_times": {"this_property": ["HSE06 single point with band energies, 4 runs (18 atoms, 12 k-points, spin-polarised): from 61 s (bands at 8 k-points) to 95 s (bands at 15 k-points) on 32 vCPUs (Intel Xeon), summing to 5.6 min.", "r²SCAN+rVV10 single point with independent-particle optics, 2 runs (18 atoms, 200 k-points, spin-polarised): 66 s (1 k-point for the optics, 47 empty bands) and 24 min (108 empty bands, k·p interpolation between the k-points) on 16 vCPUs.", "Together these used 9.6 vCPU-hours."]}}